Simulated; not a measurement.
{"formula": "Zr2CuGe2", "space_group": "C2/m", "property": "orbital make-up of the electronic states", "method": {"name": "r²SCAN, with Löwdin's projections of the states", "program": "our DFT code", "known_error": "In our tests on 61 crystals, our DFT code and VASP agreed within 0.05 eV on a centre and 1 point on a share nine times in ten, but another choice of orbitals often changes a share by 10 to 60% of itself, and typically moves a centre by 0.1 eV, or by 0.3 for an early metal's d and 0.7 for a metal's p."}, "notes": ["Our DFT code projects the states on free atoms' orbitals, made orthogonal by Löwdin's method, and our own script averages over energy, so counts and shares are approximate.", "A shell's centre is the mean energy of the middle 80% of its filled states, over all its element's atoms, and its marks are the means around their 10% and 90% points. Its count includes its share of the bonds, so a formally empty shell has one too.", "Energies are from the Fermi level, and states are counted down to −12 eV, or −17 for Zr 4d, Ge 4s and Ge 4p. A shell may have gaps between its marks, so its centre is a mean and needn't be a level. Weight in a distant band can pull a mark far out, and the centre too.", "Densities of states are of both spins, and are converged to about 5%, except beside narrow peaks and in dips. Those at the Fermi level are averaged over about 0.1 eV, so beside a steep edge they take in its tail.", "The rest of the states lies in shells that aren't named, such as most elements' outer s, or in no orbital, as between the atoms. Most metals' empty p shells aren't projected on, so their neighbours' counts and shares take in part of that weight."], "values": {"filled_shells": {"Zr 4d": {"electrons_per_atom": 3.2, "centre_eV": -2.12, "lower_mark_eV": -6.4, "upper_mark_eV": -0.3}, "Cu 3d": {"electrons_per_atom": 9.7, "centre_eV": -3.86, "lower_mark_eV": -4.7, "upper_mark_eV": -2.6}, "Ge 4s": {"electrons_per_atom": 1.3, "centre_eV": -9.4, "lower_mark_eV": -11.0, "upper_mark_eV": -5.2}, "Ge 4p": {"electrons_per_atom": 3.1, "centre_eV": -3.47, "lower_mark_eV": -6.4, "upper_mark_eV": -1.3}}, "states_at_the_fermi_level_per_eV_per_atom": 0.44, "mean_states_per_eV_per_atom_in_ranges_from_the_fermi_level": {"−1.5 to 0 eV": 0.54, "−0.3 to 0 eV": 0.5, "0 to 0.3 eV": 0.36, "0 to 1.5 eV": 0.37}, "shares_at_the_fermi_level_percent": {"Zr 4d": 72, "Ge 4p": 14, "Cu 3d": 6, "Ge 4s": 1, "the rest": 6}, "states_at_the_fermi_level_per_eV_per_atom_of_its_element": {"Zr 4d": 0.79, "Cu 3d": 0.13, "Ge 4s": 0.012, "Ge 4p": 0.15}}, "structure": {"cell": {"a": 10.166, "b": 3.907, "c": 9.754, "beta": 117.25}, "sites": [["Zr", "4i", 0.0076, 0, 0.175], ["Zr", "4i", 0.1919, 0, 0.6073], ["Cu", "4i", 0.2917, 0, 0.1593], ["Ge", "4i", 0.3534, 0, 0.9347], ["Ge", "4i", 0.4692, 0, 0.6124]], "relaxed_in": "r²SCAN", "starting_structure": "a calculated one from the Alexandria database"}, "ground_state": {"method": "r²SCAN", "program": "our DFT code", "energy_above_hull_meV_per_atom": 16, "magnetic_order": "none"}, "notes_on_the_results": {"notes": ["Within 1.5 eV of the Fermi level the density of states, per eV and atom and averaged over about 0.1 eV, is highest (0.73) at −0.85 eV. Within 1.5 eV of the Fermi level it is lowest (0.22) at +0.65 eV."]}, "run_times": {"this_property": ["Our DFT code, r²SCAN single point with density of states (10 atoms, 10×10×10 k-mesh, 19×19×19 k-mesh for the density of states): 2.2 min on 16 vCPUs (AMD EPYC)."]}}